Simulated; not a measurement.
{"formula": "LaPd2Al2", "space_group": "I4/mmm", "property": "plasma frequency and Fermi velocity", "method": {"name": "r²SCAN", "program": "The DFT code and BoltzTraP2 26.3.1", "known_error": "In our tests on 28 metals, its plasma frequencies missed the measured ones by 13% in the median and were mostly too high, most of all in the magnets Fe and FeSn, at 1.7 and 2.6 times the measured."}, "notes": ["BoltzTraP2 interpolated the bands from 444 irreducible k-points. The sums over the Fermi surface are at 300 K, without spin–orbit coupling. The plasma frequency is Drude's, unscreened. All electrons are taken to have one mean free path λ, which isn't calculated. Correlations that make electrons heavier are left out."], "caution": "The crystal's structure or ground state is in some doubt; see the notes after the results.", "structure": {"cell": {"a": 4.433, "c": 10.181}, "sites": [["La", "2a", 0, 0, 0], ["Pd", "4d", 0, 0.5, 0.25], ["Al", "4e", 0, 0, 0.3655]], "relaxed_in": "r²SCAN", "starting_structure": "a calculated one from the Alexandria database"}, "values": {"plasma_frequency_eV": 5.42, "rms_fermi_velocity_1e5_m_per_s": 5.81, "resistivity_times_mean_free_path_1e-16_ohm_m2": 10.2, "lowest_plasma_frequency_eV": 5.16, "highest_plasma_frequency_eV": 5.54, "resistivity_times_mean_free_path_along_best_axis_1e-16_ohm_m2": 9.44, "resistivity_times_mean_free_path_along_worst_axis_1e-16_ohm_m2": 12.0}, "ground_state": {"method": "r²SCAN", "program": "dft", "energy_above_hull_meV_per_atom": 58, "magnetic_order": "none"}, "notes_on_the_results": {"notes": ["The plasma frequency is 5.54 eV in the ab plane and 5.16 along c, with a root mean square of 5.42. On their own k-mesh, these sums have 0.67 states per eV and atom at the Fermi level.", "The resistivity times λ is 9.44 × 10⁻¹⁶ Ω m² in the ab plane and 12.0 along c, with a harmonic mean of 10.2.", "The remaining notes are on the crystal's structure and ground state.", "Another structure of this formula, one from the Materials Project in space group P4/nmm, lies 56 meV per atom below the crystal."]}, "run_times": {"this_property": ["r²SCAN single point with band energies, 4 runs (5 atoms, 512 k-points): from 13 s to 27 s (both of those: bands at 320 k-points) on 4 vCPUs, summing to 84 s.", "r²SCAN single point with band energies (5 atoms, 512 k-points, bands at 444 k-points): 5 s on 16 vCPUs (AMD EPYC).", "BoltzTraP2, band interpolation and Boltzmann transport, 3 runs (5 atoms, 5 bands): from 12 s (89 irreducible k-points) to 14 s (444 irreducible k-points) on 4 vCPUs (AMD EPYC), summing to 39 s.", "Together these used 9.5 vCPU-minutes."]}}